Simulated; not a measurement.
{"formula": "Bi2Sn3S8", "space_group": "C2/m", "property": "orbital make-up of the electronic states", "method": {"name": "r²SCAN+rVV10, with Löwdin's projections of the states", "program": "our DFT code", "known_error": "In our tests on 61 crystals, our DFT code and VASP agreed within 0.05 eV on a centre and 1 point on a share nine times in ten, but another choice of orbitals often changes a share by 10 to 60% of itself, and typically moves a centre by 0.1 eV, or by 0.3 for an early metal's d and 0.7 for a metal's p."}, "notes": ["Our DFT code projects the states on free atoms' orbitals, made orthogonal by Löwdin's method, and our own script averages over energy, so counts and shares are approximate.", "A shell's centre is the mean energy of the middle 80% of its filled states, over all its element's atoms, and its marks are the means around their 10% and 90% points. Its count includes its share of the bonds, so a formally empty shell has one too.", "Energies are from the valence-band top, and states are counted down to −17 eV. A shell may have gaps between its marks, so its centre is a mean and needn't be a level. Weight in a distant band can pull a mark far out, and the centre too.", "The shares of the highest filled and the lowest empty state are means over any states that are degenerate with them. Those within 0.3 eV can differ, since a flatter band nearby can outweigh that state.", "The rest of the states lies in shells that aren't named, such as most elements' outer s, or in no orbital, as between the atoms.", "These states are calculated without spin–orbit coupling, which would split Bi 6p and Sn 5p.", "The remaining notes are on the crystal's structure and ground state.", "Without spin–orbit coupling, the gap in r²SCAN+rVV10 of a compound of Pb, Bi or Po can be far wider than the real one, as it is in PbTe and Bi₂Te₃."], "values": {"filled_shells": {"Bi 6s": {"electrons_per_atom": 1.9, "centre_eV": -10.94, "lower_mark_eV": -14.6, "upper_mark_eV": -4.4}, "Bi 6p": {"electrons_per_atom": 2.1, "centre_eV": null, "lower_mark_eV": null, "upper_mark_eV": -2.3}, "Sn 5s": {"electrons_per_atom": 1.4, "centre_eV": -7.54, "lower_mark_eV": -13.8, "upper_mark_eV": -1.5}, "Sn 5p": {"electrons_per_atom": 1.9, "centre_eV": null, "lower_mark_eV": null, "upper_mark_eV": -2.9}, "S 3p": {"electrons_per_atom": 4.6, "centre_eV": -3.16, "lower_mark_eV": -6.2, "upper_mark_eV": -1.4}}, "shares_within_0.3_eV_of_the_valence_band_top_percent": {"S 3p": 63, "Sn 5s": 27, "Bi 6p": 4, "Bi 6s": 1, "Sn 5p": 1, "the rest": 4}, "shares_within_0.3_eV_of_the_conduction_band_bottom_percent": {"S 3p": 48, "Sn 5s": 26, "Bi 6p": 14, "Sn 5p": 4, "the rest": 8}, "shares_of_the_highest_filled_state_percent": {"S 3p": 64, "Sn 5s": 30, "Bi 6p": 2, "Bi 6s": 1, "the rest": 3}, "shares_of_the_lowest_empty_state_percent": {"S 3p": 47, "Sn 5s": 25, "Bi 6p": 15, "Sn 5p": 4, "the rest": 9}}, "structure": {"cell": {"a": 14.189, "b": 7.396, "c": 6.879, "beta": 109.14}, "sites": [["Bi", "4i", 0.2465, 0, 0.8342], ["Sn", "2a", 0, 0, 0], ["Sn", "4h", 0, 0.2629, 0.5], ["S", "4i", 0.1079, 0, 0.4242], ["S", "4i", 0.3973, 0, 0.593], ["S", "8j", 0.1205, 0.2501, 0.8791]], "relaxed_in": "r²SCAN+rVV10", "starting_structure": "a calculated one from the Alexandria database"}, "ground_state": {"method": "r²SCAN+rVV10", "program": "our DFT code", "energy_above_hull_meV_per_atom": 114, "magnetic_order": "none"}, "notes_on_the_results": {"notes": ["Part of Bi 6p lies far down, among the s bands, which pull its lower mark down to −12.4 eV, and can pull its centre too, which comes out at −4.94 eV, so neither is given as a value.", "Part of Sn 5p lies far down, among the s bands, which pull its lower mark down to −13.8 eV, and can pull its centre too, which comes out at −6.49 eV, so neither is given as a value."]}, "run_times": {"this_property": ["Our DFT code, r²SCAN+rVV10 single point with density of states (13 atoms, 5×5×5 k-mesh, 9×9×9 k-mesh for the density of states): 46 s on 16 vCPUs (Intel Xeon)."]}}